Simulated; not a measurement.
{"formula": "ThCu2Ge2", "space_group": "I4/mmm", "property": "relaxed structure and formation energy", "method": {"name": "r²SCAN", "program": "our DFT code", "known_error": "On alloys and other crystals with few anions or none in our tests, it missed measured formation enthalpies by 0.05 eV per atom and volumes by 1.5% on average. Its competing phases and elements may have used one too. Put on one zero, their energies agreed within 0.13 meV per atom in nine of ten, but about one magnetic run in fifty ended in another state."}, "notes": ["A learned potential took the relaxation's first steps, and DFT finished it. No distortion of lower symmetry was looked for, except any that an order of spins or orbitals brings, so the crystal may be unstable against one.", "The values with spin–orbit coupling rest on a further run, with no atom moved. All the others leave it out. In our tests on ThN and ThTe, the coupling raised the formation energy by 0.01 eV per atom in our DFT code, but by 0.06 and 0.03 in VASP.", "The hull is built from a list of measured and predicted phases of these elements, in the same method. Most of those were relaxed by a learned potential and then loosely by DFT, which in a few left the potential's cell as it was.", "In our tests the cohesive energies of 22 transition metals missed by 0.4 eV per atom on average, and a compound carries its elements' errors in proportion.", "In our tests the cohesive energies of Th to Cm missed by up to 1 eV per atom.", "The states at the Fermi level are averaged over about 0.1 eV.", "The formation energy is relative to fcc Th, fcc Cu and diamond Ge.", "Thorium has no stable isotope, so this crystal is radioactive."], "caution": "Some of these results are doubtful; see the notes after them.", "structure": {"cell": {"a": 4.183, "c": 10.024}, "sites": [["Th", "2a", 0, 0, 0], ["Cu", "4d", 0, 0.5, 0.25], ["Ge", "4e", 0, 0, 0.3755]], "relaxed_in": "r²SCAN", "before_relaxation": {"source": "a calculated one from the Materials Project", "space_group": "I4/mmm", "cell": {"a": 4.187, "c": 10.002}, "sites": [["Th", "2a", 0, 0, 0], ["Cu", "4d", 0, 0.5, 0.25], ["Ge", "4e", 0, 0, 0.3755]]}}, "values": {"formation_energy_eV_per_atom": -0.516, "energy_above_hull_meV_per_atom": 0, "cohesive_energy_eV_per_atom": 4.81, "band_gap_eV": 0.0, "states_at_fermi_level_per_eV_per_atom": 0.31, "unenhanced_sommerfeld_coefficient_mJ_per_K2_per_mol_of_atoms": 0.73, "density_g_per_cm3": 9.55, "volume_Å3_per_atom": 17.54, "magnetic_order": "none", "formation_energy_with_spin_orbit_eV_per_atom": -0.514, "band_gap_with_spin_orbit_eV": 0.0, "states_at_fermi_level_with_spin_orbit_per_eV_per_atom": 0.3, "dimensions_of_bonding": 3, "is_polar": false, "nearest_neighbours_Å": {"Cu–Ge": 2.44, "Th–Ge": 3.21}, "neighbours": {"Th": "8 Ge at 3.21 Å and 8 Cu at 3.26 Å [2 more Ge at 3.76 Å]", "Cu": "4 Ge at 2.44 Å, 4 Cu at 2.96 Å and 4 Th at 3.26 Å", "Ge": "4 Cu at 2.44 Å, 1 Ge at 2.50 Å and 4 Th at 3.21 Å [1 more Th at 3.76 Å]"}, "lowest_mixture_of_other_formulas": [{"formula": "Th3Cu4Ge4", "space_group": "Immm", "share_of_atoms": 0.67, "formation_energy_eV_per_atom": -0.635, "structure_is_from": "Alexandria"}, {"formula": "ThCu9Ge4", "space_group": "I4/mcm", "share_of_atoms": 0.243, "formation_energy_eV_per_atom": -0.176, "structure_is_by_analogy": true}, {"formula": "Ge", "share_of_atoms": 0.087}], "energy_above_that_mixture_meV_per_atom": -48}, "notes_on_the_results": {"notes": ["Learned potentials relaxed some other structures of this formula and put them higher, and DFT didn't calculate them, so one may still be lower. The nearest is in space group P4/nmm, and is estimated to lie about 10 meV per atom higher.", "The relaxed crystal is itself among the listed phases, one from the Materials Project, and the Materials Project or the COD lists a sample in its space group.", "No lower state came from starting with parallel or opposed spins."]}, "run_times": {"relaxation_and_ground_state": ["Our DFT code, r²SCAN single point, 11 runs: from 6 s (5 atoms, 400 k-points, light settings) to 19 s (10 atoms, 216 k-points, spin-polarised, light settings) on 4 vCPUs (AMD EPYC), summing to 1.7 min.", "Our DFT code, r²SCAN single point (10 atoms, 256 k-points, spin-polarised, light settings): 12 s on 16 vCPUs (AMD EPYC).", "Our DFT code, r²SCAN relaxation (5 atoms, 512 k-points, 6 steps): 13 s on 4 vCPUs (AMD EPYC).", "Our DFT code, r²SCAN single point with band energies (5 atoms, 512 k-points, bands at 210 k-points): 10 s on 4 vCPUs (AMD EPYC).", "Our DFT code, r²SCAN single point with density of states (5 atoms, 243 k-points, 1,944-point k-mesh for the density of states): 10 s on 4 vCPUs (AMD EPYC).", "Our DFT code, r²SCAN+SOC single point with density of states (5 atoms, 243 k-points, 1,944-point k-mesh for the density of states): 10 s on 16 vCPUs (AMD EPYC).", "Together these used 15 vCPU-minutes."]}}